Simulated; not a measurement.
{"formula": "Mg4Rh2CuAu", "space_group": "R-3m", "property": "optical response and colour of a metal", "method": {"name": "r²SCAN", "program": "dft", "known_error": "In our tests on 21 metals, its reflectance near 633 nm missed the measured one by 4 percentage points in the median, but by 19 to 28 in copper, TiN and AuAl₂, and in an earlier test by 38 in VN."}, "notes": ["The spectrum is that of independent particles, without local fields or spin–orbit coupling. The free electrons' damping isn't calculated, but taken as 0.1 eV. The transitions between bands are smeared by 0.1 eV, and their lifetimes, which would smooth peaks and dips, are left out.", "A reflectance is a flat surface's at normal incidence, and the colour is that of its mirror reflection in daylight. They and ε are means over polarisations. The film is free-standing and has that mean ε, and the sunlight is AM1.5G. The sphere is far smaller than the wavelength, and a value for a range is a mean over photon energy. The dip is the lowest clear local minimum from 390 to 750 nm, and its place is only rough.", "The lowest plasmon is taken as the first energy at which ε₁ rises through zero with an ε₂ under 2, or under 5 if that zero is sharp. The strongest peak of energy loss can lie far higher. Over 8 eV ε₁ often grazes zero, so the plasmon can be many eV wide, and another zero could have counted. Its energy hasn't been tested against measurement."], "structure": {"cell": {"a": 4.425, "c": 21.698}, "sites": [["Mg", "6c", 0, 0, 0.1229], ["Mg", "6c", 0, 0, 0.3732], ["Rh", "6c", 0, 0, 0.2505], ["Cu", "3a", 0, 0, 0], ["Au", "3b", 0, 0, 0.5]], "relaxed_in": "r²SCAN", "starting_structure": "a calculated one from the Alexandria database"}, "values": {"unscreened_plasma_energy_of_free_electrons_eV": 5.98, "least_unscreened_plasma_energy_over_polarisations_eV": 5.83, "polarisation_of_plasmon_and_onset": "none, as they are those of the mean ε", "lowest_plasmon_eV": 11.41, "interband_onset_eV": null, "reflectance_percent": {"450 nm": 55, "550 nm": 53, "633 nm": 64, "650 nm": 66}, "permittivity_at_633_nm": {"ε1": -8.7, "ε2": 11}, "dip_in_reflectance": {"wavelength_nm": 500, "reflectance_percent": 50}, "interband_ε2": {"0.5 eV": 84, "0.75 eV": 22, "1 eV": 15, "1.25 eV": 14, "1.5 eV": 14, "2 eV": 10, "3 eV": 9.6, "5 eV": 3.7}, "plasmonic_quality_−ε1/ε2_at_633_nm": 0.78, "colour_CIELAB": {"L*": 79, "a*": 8, "b*": 2, "C*": 8}, "sunlight_absorbed_by_an_opaque_piece_percent": 31, "daylight_through_a_10_nm_film_percent": 37, "width_of_hyperbolic_range_eV": 0.0, "absorption_of_a_small_sphere_in_water_um2_per_um3": {"400 to 700 nm": 23, "700 to 1350 nm": 5.0}, "mean_interband_ε2_from_800_to_2500_nm": 22}, "ground_state": {"method": "r²SCAN", "program": "dft", "energy_above_hull_meV_per_atom": 36, "magnetic_order": "none"}, "notes_on_the_results": {"notes": ["The free electrons' plasma energy is 5.98 eV (6.1 across c and 5.8 along c). The mean ε₁ first rises through zero at 6.33 eV, but with an ε₂ of 3.4 that is too damped to count as a plasmon. With such a loss a zero counts only if its width is under a fifth of its energy, and this one's width is more than that energy. The lowest zero that is sharp, or has little loss, is the plasmon at 11.41 eV.", "Up to 8 eV, the mean ε₂ of the transitions between bands has a local peak of 12 at 2.6 eV. It is already over 1 at 0.3 eV, the lowest energy that is looked at, so no onset is given. A clear window, in which it stays under 1 just above the plasmon, is looked for only where the plasmon lies under 5 eV.", "The absorption of a small sphere of it in water has no strong, clear peak between 0.5 and 5 eV, but rises to 125 μm² per μm³ by 5 eV. The sphere's plasmon needs ε₁ near −3.5 and a small ε₂.", "From 6.31 eV to 6.46 eV, ε₁ is negative for one polarisation and positive for another. But to count as hyperbolic it has to be larger in size than ε₂ in both, and no such range is 0.05 eV wide. Within that stretch it comes nearest at 6.43 eV, where ε is −0.06 + 3.5i across c and 0.05 + 3.4i along c."]}, "run_times": {"this_property": ["r²SCAN single point with independent-particle optics (8 atoms, 500 k-points, 106 bands, k·p interpolation between the k-points): 72 s on 4 vCPUs (AMD EPYC)."]}}